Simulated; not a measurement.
{"material": "amorphous SiO₂/largely crystalline HfO₂ with an oxide layer of 50% Be and 50% Mg, at 10.9×10¹⁴ cations/cm²", "family": "thinner and thicker dipole layers between amorphous silica and largely crystalline hafnia", "design": {"dopant": "Be", "codopant": "Mg", "share": 50, "cations": 12}, "added_cations_1e14_per_cm2": {"Be": 5.44, "Mg": 5.44}, "method": "Learned potentials made this structure. NEP89 quenched the two films, and PET-MAD relaxed them, and then, with every mass set to 25 u, melted the middle of the stack at 5000 K, held it at 3200 K for 4.5 ps, cooled it to 1400 K in 9 ps and then to 100 K, and relaxed it. r²SCAN at 500 eV (PAW, Γ point, dipole correction) then relaxed it for up to 12 steps, towards 0.12 eV/Å. Atoms tagged 0 stayed where the potentials put them, and those tagged 2 moved as one body. The undoped stacks' and crystalline oxides' values were calculated beforehand in the DFT code, with the same PAW files. A threshold shift is the vacuum step of a blank, which is the same stack with a layer of HfO₂, less this stack's. The blank's layer has as many cations as this one. What HSE06 adds to the blank is taken from a blank with eight. No cell was tested for whether bonds still join the silica to the hafnia.", "check_against_measurements": "At this dose the method failed its check. With La, Al and Y, mean shifts from the blank were 0.37 V off, where predicting no shift gives 0.29, though the three came out in the measured order. From the stack with no layer, which wasn't the check's zero, they were 0.20 V off. The measured values were interpolated or scaled from other doses, and the other elements and quantities are unchecked at this one. No measured shift was compared for Be. Measured with Mg alone, in other stacks: −0.2 V (Ritzenthaler et al., ICICDT 2015) and −0.5 V (Sato et al., VLSI Symposium 2008), both at unknown doses.", "limits": "There is no silicon channel, gate metal or fixed charge, and the layer was put at the interface by hand. The potentials have no explicit long-range electrostatics. PET-MAD's energies favour large dipoles more than r²SCAN's do, so it probably exaggerates differences between layers. The slab's free faces can set its gap. The melt's height is fixed by an assumed volume for each oxide, which the added thickness mostly repeats.", "note": "This is one small glass. Its step scatters from glass to glass by 0.6 to 1.2 V, depending on the layer, so only the mean of many is a prediction. A state's shares are as the DFT code divides it among the atoms, and another division would give other shares.", "zero_of_the_shifts": "The blank only adds HfO₂ to HfO₂, which should shift nothing, yet its vacuum step lies 0.41 ± 0.05 V from that of the stack with no layer, for an unknown cause. So the zero of these shifts is unsure by about that much, and those from the blank were mostly more negative than the measured ones. This layer's mean shift is negative from the blank and positive from the stack with no layer, so the calculation doesn't show which way it moves a threshold.", "threshold_shift_of_all_cells_V": {"mean": -0.399, "standard_error": 0.084, "cells": 128, "mean_from_the_stack_with_no_layer": 0.011}, "r2SCAN": {"vacuum_step_hafnia_less_silica_eV": -2.593, "slab_gap_eV": 3.335, "highest_filled_state_shares": {"Si": 0.04, "O": 0.95, "Hf": 0.0, "Be": 0.0, "Mg": 0.01}, "lowest_empty_state_shares": {"Si": 0.0, "O": 0.4, "Hf": 0.6, "Be": 0.0, "Mg": 0.0}, "threshold_shift_V": 0.01, "largest_force_left_eV_per_angstrom": 0.088, "dopants": {"Be": {"effective_coordination_number": 3.07, "oxygen_bond_angstrom": 1.569, "share_of_its_oxygens_on_Si": 0.67, "share_of_its_oxygens_on_Hf": 0.27}, "Mg": {"effective_coordination_number": 3.99, "oxygen_bond_angstrom": 2.005, "share_of_its_oxygens_on_Si": 0.74, "share_of_its_oxygens_on_Hf": 0.52}}, "Si_O_Si_bridges": 38, "oxygens_on_one_Si": 20, "O_O_bonds": 0}, "structure_from_the_learned_potentials": {"cell_angstrom": [10.5, 10.5, 29.0], "elements": "Si O O O O O Si O O O O O Si Si O Si O O O Si O O O Si O Si Si Si O O Si Si O Si Si Si O O O Si Si O Si O O Si O O O O O Si O Si O O O O Si O Si O Si O O O O O O O O O O O O O O O Hf Hf O O O O O Hf Hf Hf Hf O O O O O O O Hf O Hf Hf O Hf O Hf Hf O O O O O Hf O O O O O O Hf O O O Hf O O Hf Hf O Hf O O Hf O Hf Hf O Hf O O O O O O Hf Hf O Be Be O Be O O Mg O Mg O O Mg O O O Be O Mg Be Mg O Mg Be", "tags": "110111110011111110000100100001110110001000001000001010101010001011100111111222121221212111212211212222212221112112122112121111122212212211122211111111111111111111111111", "positions_angstrom": [[1.067, 9.716, 12.553], [0.737, 0.796, 12.775], [5.498, 1.942, 8.035], [7.808, 9.058, 13.463], [6.587, 3.68, 17.663], [3.635, 8.024, 10.048], [2.563, 6.872, 9.626], [5.432, 0.158, 14.403], [8.62, 5.064, 6.935], [3.021, 6.167, 8.241], [3.871, 1.425, 12.808], [8.12, 2.111, 15.967], [3.614, 8.81, 11.45], [9.991, 1.102, 13.769], [3.479, 7.714, 12.68], [9.072, 8.11, 13.052], [7.038, 4.854, 11.921], [2.45, 4.68, 6.032], [6.457, 4.384, 8.264], [3.416, 8.642, 6.496], [3.221, 0.674, 7.675], [8.129, 5.816, 9.592], [1.993, 8.897, 7.292], [6.089, 3.212, 7.212], [2.237, 3.136, 11.604], [8.752, 9.887, 7.557], [2.376, 6.126, 6.726], [6.188, 8.374, 8.047], [5.011, 3.895, 6.209], [3.774, 1.485, 10.118], [2.002, 5.08, 14.942], [3.606, 2.38, 11.49], [9.232, 0.253, 6.258], [8.408, 5.494, 11.207], [3.145, 6.107, 12.409], [0.744, 7.982, 7.818], [3.233, 3.182, 8.028], [9.786, 8.64, 7.73], [1.099, 7.533, 9.348], [7.53, 5.58, 8.051], [8.826, 3.444, 6.836], [0.48, 1.343, 7.875], [0.002, 1.269, 6.315], [3.533, 9.895, 5.466], [2.563, 5.896, 10.916], [3.462, 3.5, 6.428], [7.404, 2.807, 6.365], [4.726, 8.61, 7.429], [8.807, 0.345, 8.876], [3.287, 2.171, 5.521], [8.617, 6.881, 12.112], [3.953, 1.818, 8.576], [1.546, 9.14, 13.969], [2.821, 0.724, 6.068], [9.644, 4.547, 11.417], [9.991, 2.781, 5.908], [10.166, 2.687, 14.035], [9.069, 2.975, 8.378], [5.674, 4.278, 12.534], [6.768, 6.92, 7.629], [9.789, 1.638, 8.935], [0.836, 6.633, 6.888], [4.847, 0.103, 15.938], [7.237, 9.408, 7.383], [4.936, 9.709, 11.766], [2.242, 9.662, 11.46], [4.549, 5.443, 12.768], [3.229, 7.18, 5.815], [1.272, 0.677, 5.554], [9.845, 1.757, 10.558], [6.215, 9.162, 19.506], [6.2, 8.687, 9.609], [0.89, 2.16, 16.634], [9.262, 5.362, 19.824], [8.891, 1.872, 19.878], [10.099, 5.379, 23.485], [2.042, 5.384, 23.524], [7.61, 3.636, 21.716], [2.534, 2.088, 17.749], [0.894, 0.129, 23.105], [8.882, 8.799, 19.824], [10.136, 3.628, 21.528], [2.043, 8.878, 23.524], [1.288, 8.646, 16.375], [4.844, 5.39, 23.466], [10.079, 0.122, 19.358], [3.474, 8.883, 21.99], [10.447, 3.406, 19.494], [2.899, 5.48, 17.944], [3.735, 8.828, 19.876], [4.845, 1.89, 23.468], [1.665, 6.854, 18.711], [10.136, 7.13, 21.528], [4.885, 7.135, 21.508], [1.466, 4.105, 18.472], [8.276, 4.996, 16.047], [8.727, 5.386, 22.012], [3.903, 1.449, 16.136], [8.726, 1.886, 22.012], [0.894, 7.131, 23.107], [7.612, 7.138, 21.717], [6.135, 0.138, 23.1], [4.844, 8.888, 23.464], [2.56, 8.714, 17.894], [0.896, 3.63, 23.107], [2.356, 0.13, 21.706], [4.884, 3.634, 21.512], [2.712, 3.695, 14.995], [7.101, 7.283, 18.296], [3.905, 3.678, 17.754], [6.136, 3.637, 23.099], [9.513, 6.731, 17.671], [6.171, 1.748, 19.381], [7.284, 5.388, 23.529], [3.706, 2.011, 19.833], [2.358, 3.634, 21.71], [10.099, 8.887, 23.484], [7.668, 1.891, 18.052], [0.449, 4.99, 15.482], [2.046, 1.88, 23.524], [7.312, 0.13, 11.215], [6.136, 7.138, 23.097], [3.83, 5.362, 19.818], [1.974, 5.8, 13.476], [5.32, 7.194, 19.44], [7.916, 5.391, 18.133], [3.148, 0.16, 18.199], [3.475, 1.883, 21.992], [7.286, 1.89, 23.534], [7.608, 0.14, 21.718], [5.163, 3.628, 19.354], [7.284, 8.889, 23.53], [3.474, 5.385, 21.992], [4.804, 0.15, 19.435], [2.356, 7.133, 21.705], [8.726, 8.889, 22.011], [0.933, 1.63, 19.236], [9.894, 0.003, 14.968], [4.11, 7.178, 17.881], [4.883, 0.136, 21.511], [10.104, 1.88, 23.481], [10.134, 0.127, 21.525], [10.351, 7.266, 19.343], [9.949, 3.262, 15.946], [0.851, 9.141, 19.088], [4.81, 0.245, 13.008], [8.6, 1.04, 11.248], [10.165, 8.99, 12.158], [7.674, 10.319, 12.676], [6.358, 5.314, 19.572], [2.721, 6.178, 15.935], [9.636, 6.412, 15.761], [8.631, 1.039, 12.867], [8.07, 0.056, 15.839], [6.169, 0.275, 16.947], [4.97, 3.296, 11.456], [2.813, 8.079, 14.991], [3.983, 9.224, 16.141], [8.794, 0.176, 17.804], [9.804, 7.818, 14.501], [0.386, 9.072, 15.105], [9.17, 3.47, 17.962], [6.891, 3.674, 15.592], [7.538, 8.599, 18.999], [0.345, 3.151, 11.786], [5.787, 3.554, 14.01], [4.06, 2.509, 14.476], [6.235, 9.673, 10.706]]}, "structure_after_r2SCAN": {"cell_angstrom": [10.5, 10.5, 29.0], "elements": "Si O O O O O Si O O O O O Si Si O Si O O O Si O O O Si O Si Si Si O O Si Si O Si Si Si O O O Si Si O Si O O Si O O O O O Si O Si O O O O Si O Si O Si O O O O O O O O O O O O O O O Hf Hf O O O O O Hf Hf Hf Hf O O O O O O O Hf O Hf Hf O Hf O Hf Hf O O O O O Hf O O O O O O Hf O O O Hf O O Hf Hf O Hf O O Hf O Hf Hf O Hf O O O O O O Hf Hf O Be Be O Be O O Mg O Mg O O Mg O O O Be O Mg Be Mg O Mg Be", "tags": "110111110011111110000100100001110110001000001000001010101010001011100111111222121221212111212211212222212221112112122112121111122212212211122211111111111111111111111111", "positions_angstrom": [[1.162, 9.702, 12.376], [0.84, 0.78, 12.561], [5.498, 1.942, 8.035], [7.992, 9.132, 13.54], [6.863, 3.582, 17.46], [3.723, 7.984, 9.966], [2.582, 6.887, 9.594], [5.737, 0.166, 14.192], [8.62, 5.064, 6.935], [3.021, 6.167, 8.241], [3.969, 1.413, 12.757], [8.362, 2.03, 15.758], [3.705, 8.797, 11.341], [10.168, 1.101, 13.626], [3.597, 7.696, 12.58], [9.186, 8.146, 12.98], [7.163, 4.827, 11.823], [2.45, 4.68, 6.032], [6.457, 4.384, 8.264], [3.416, 8.642, 6.496], [3.221, 0.674, 7.675], [8.187, 5.844, 9.554], [1.993, 8.897, 7.292], [6.089, 3.212, 7.212], [2.354, 3.196, 11.634], [8.752, 9.887, 7.557], [2.376, 6.126, 6.726], [6.188, 8.374, 8.047], [5.011, 3.895, 6.209], [3.773, 1.468, 10.11], [2.202, 5.078, 14.835], [3.684, 2.386, 11.46], [9.232, 0.253, 6.258], [8.501, 5.553, 11.152], [3.276, 6.083, 12.295], [0.744, 7.982, 7.818], [3.233, 3.182, 8.028], [9.786, 8.64, 7.73], [1.118, 7.552, 9.354], [7.53, 5.58, 8.051], [8.826, 3.444, 6.836], [0.48, 1.343, 7.875], [0.002, 1.269, 6.315], [3.533, 9.895, 5.466], [2.616, 5.881, 10.849], [3.462, 3.5, 6.428], [7.404, 2.807, 6.365], [4.726, 8.61, 7.429], [8.807, 0.345, 8.876], [3.287, 2.171, 5.521], [8.605, 6.951, 12.072], [3.953, 1.818, 8.576], [1.703, 9.148, 13.774], [2.821, 0.724, 6.068], [9.785, 4.681, 11.396], [9.991, 2.781, 5.908], [10.395, 2.693, 13.837], [9.069, 2.975, 8.378], [5.802, 4.261, 12.419], [6.768, 6.92, 7.629], [9.789, 1.638, 8.935], [0.836, 6.633, 6.888], [5.089, 0.041, 15.709], [7.237, 9.408, 7.383], [4.999, 9.712, 11.679], [2.327, 9.628, 11.28], [4.688, 5.438, 12.638], [3.229, 7.18, 5.815], [1.272, 0.677, 5.554], [9.859, 1.796, 10.552], [6.519, 9.092, 19.258], [6.258, 8.671, 9.611], [1.118, 2.089, 16.438], [9.554, 5.271, 19.588], [9.181, 1.772, 19.626], [10.399, 5.285, 23.226], [2.342, 5.291, 23.265], [7.91, 3.542, 21.457], [2.799, 2.016, 17.512], [1.194, 0.035, 22.846], [9.168, 8.71, 19.578], [10.436, 3.534, 21.268], [2.343, 8.784, 23.265], [1.528, 8.63, 16.173], [5.143, 5.297, 23.207], [10.36, 0.02, 19.095], [3.774, 8.789, 21.73], [10.743, 3.309, 19.243], [3.201, 5.399, 17.711], [4.039, 8.739, 19.619], [5.145, 1.796, 23.208], [1.957, 6.763, 18.475], [10.436, 7.036, 21.269], [5.185, 7.041, 21.248], [1.764, 4.018, 18.249], [8.508, 4.927, 15.839], [9.027, 5.292, 21.753], [4.132, 1.372, 15.914], [9.026, 1.792, 21.753], [1.194, 7.037, 22.847], [7.912, 7.044, 21.457], [6.435, 0.045, 22.84], [5.144, 8.794, 23.204], [2.842, 8.626, 17.642], [1.195, 3.536, 22.848], [2.656, 0.037, 21.447], [5.184, 3.54, 21.252], [2.92, 3.698, 14.986], [7.389, 7.215, 18.041], [4.204, 3.598, 17.519], [6.436, 3.543, 22.84], [9.788, 6.659, 17.453], [6.459, 1.663, 19.167], [7.584, 5.294, 23.27], [3.991, 1.925, 19.576], [2.658, 3.54, 21.45], [10.399, 8.793, 23.225], [7.949, 1.794, 17.831], [0.664, 4.965, 15.374], [2.345, 1.786, 23.265], [7.349, 0.144, 11.258], [6.436, 7.044, 22.837], [4.116, 5.276, 19.576], [2.121, 5.757, 13.367], [5.621, 7.132, 19.187], [8.197, 5.317, 17.919], [3.416, 0.07, 17.963], [3.775, 1.789, 21.733], [7.586, 1.796, 23.275], [7.908, 0.046, 21.458], [5.453, 3.54, 19.107], [7.583, 8.796, 23.271], [3.774, 5.292, 21.733], [5.105, 0.067, 19.15], [2.655, 7.039, 21.446], [9.026, 8.795, 21.751], [1.212, 1.531, 18.998], [10.15, 0.006, 14.823], [4.423, 7.092, 17.639], [5.183, 0.042, 21.252], [10.403, 1.786, 23.221], [10.434, 0.033, 21.266], [10.65, 7.184, 19.102], [10.191, 3.216, 15.759], [1.142, 9.051, 18.863], [4.954, 0.265, 12.871], [8.64, 1.054, 11.254], [10.246, 8.982, 12.019], [7.702, 10.373, 12.735], [6.646, 5.243, 19.339], [2.946, 6.206, 15.758], [9.835, 6.365, 15.546], [8.723, 1.068, 12.865], [8.267, -0.065, 15.573], [6.359, 0.188, 16.776], [5.078, 3.257, 11.377], [3.011, 8.066, 14.717], [4.231, 9.16, 15.861], [9.021, 0.051, 17.572], [10.006, 7.824, 14.368], [0.603, 9.081, 14.944], [9.435, 3.396, 17.746], [7.131, 3.602, 15.402], [7.837, 8.538, 18.727], [0.44, 3.232, 11.717], [5.933, 3.545, 13.892], [4.239, 2.537, 14.361], [6.313, 9.678, 10.68]]}, "run_times": ["melt and quench of 2 cells with the learned potential PET-MAD, 64 runs (168 atoms): 2,767 to 6,503 s each on 4 vCPUs (AMD EPYC, Intel Xeon).", "r²SCAN relaxation, 128 runs (168 atoms): 121 to 727 s each on 16 vCPUs (AMD EPYC, Intel Xeon).", "HSE06 single point, 4 runs (168 atoms): 395 to 955 s each on 16 vCPUs (AMD EPYC, Intel Xeon)."]}